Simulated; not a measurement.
{"material": "Pm-3m Ni₃Ge(111) on P6₃/mcm Nb₅N₆(0001)", "family": "joints between two conductors", "design": {"substrate": "Nb5N6", "film": "Ni3Ge", "fit": 1}, "method": "One abrupt interface between two stoichiometric slabs in vacuum, at 0 K, with the film strained to the substrate. Indices are on the axes of each space group's standard setting. Each crystal was relaxed beforehand in r²SCAN+rVV10 in VASP. The learned potential PET-MAD ranked its faces and endings, and with D3 chose the arrangement, and but for magnetic metals and some other magnets set the film's thinning and inner displacements and each slab's far face, which DFT holds as they are. r²SCAN+rVV10 in our DFT code (PAW, 480 eV, dipole correction) relaxed up to 6 Å on each side of the interface, and the same atoms of each slab alone, for up to three pairs of endings. The values are those of the pair with the highest work of separation less the cost of its two cuts, which is the potential's less what the bare slabs gain in DFT.", "check_against_measurements": {"summary": "The works were compared with published values for 30 pairs. The 6 pairs of solid elements, whose values rest on estimated surface energies, were 0.27 J/m² off (root mean square), but the 24 of a metal on a carbide, nitride or boride, mostly measured as liquid drops and then raised by 28% (the median by which the solid metals' calculated surface energies exceed their liquids' measured surface tensions), were 1.3 J/m² too high on average, and their differences hardly beat predicting none (1.15 against 1.26 J/m²). The work functions of 41 faces, nearly all of elements, were 0.31 eV off, and 0.11 eV too low on average. Works between other compounds, and the distance, are unchecked. About a fifth of the library was added after this comparison: most of its magnets, ordered alloys and semimetals, every crystal of over 24 atoms, and those with Pr, Nd or a noble gas.", "properties": {"work of separation": {"bar": "missed, with an error in a change of 1.18 J/m², against a bar of 0.45 and 1.44 for predicting no change", "least_change_taken_as_resolved": "1.45 J/m²"}, "contact potential": {"bar": "missed, with an error in a change of 0.41 eV, against a bar of 0.30 and 0.82 for predicting no change", "least_change_taken_as_resolved": "0.45 eV"}}}, "warnings": ["Nothing tests how far the two crystals would react in time, or whether this interface could be grown. Other faces, endings or oxygen contents can give very different values."], "substrate": {"formula": "Nb5N6", "space_group": "P6_3/mcm", "lattice_lengths_A": [5.2, 5.2, 10.387], "face": "(0001)", "cells_in_the_ending": 1, "outer_planes_before_relaxing": "Nb, N₃ at 1.3 Å, Nb₃ at 2.6 Å (the cut goes through a plane of Nb₂, and leaves it partly filled, with Nb)", "on_the_relaxed_bare_face": "each element's outermost atom lies at a depth of 0.0 Å for Nb and 0.9 Å for N", "bare_work_function_eV": 3.5}, "film": {"formula": "Ni3Ge", "space_group": "Pm-3m", "lattice_lengths_A": [3.523, 3.523, 3.523], "face": "(111)", "cells_in_the_ending": 1, "outer_planes_before_relaxing": "Ni₃Ge, Ni₃Ge at 2.0 Å", "on_the_relaxed_bare_face": "each element's outermost atom lies at a depth of 0.0 Å for Ge and 0.1 Å for Ni", "note": "The lattice lengths are the unstrained crystal's, and the bare levels the strained film's.", "bare_work_function_eV": 4.85}, "fit": "1 cell of Ni₃Ge(111) on 1 of Nb₅N₆(0001), with [1-10] along [11-20], in 23.4 Å² and 57 atoms; the film is strained by +4.4% and +4.4% in the plane and −3.0% along its normal", "values": {"work_of_separation_J_per_m2": 2.73, "shortest_distance_across_A": 2.64, "contact_potential_eV": 1.35}, "standard_errors": {}, "definitions": {"work_of_separation_J_per_m2": "The energy to part the interface into two relaxed slabs, with the film still strained.", "shortest_distance_across_A": "The shortest distance between an atom of the substrate and one of the film.", "contact_potential_eV": "The film's work function less the substrate's, on the bare faces that join."}, "search": ["the learned potential PET-MAD, with D3's dispersion, relaxed 32 placings, and has a work of separation of 2.75 J/m² for this one", "Nb₅N₆ ends, before relaxing and in one cell of its face, in Nb, N₃ at 1.3 Å, Nb₃ at 2.6 Å (the cut goes through a plane of Nb₂, and leaves it partly filled, with Nb)", "Ni₃Ge ends, before relaxing and in one cell of its face, in Ni₃Ge, Ni₃Ge at 2.0 Å"], "other_endings": [], "bonding": "shortest distance across 2.64 Å (Ni–Nb, the film's atom first); contacts within 1.17 times their covalent radii and 0.7 Å of both atoms' shortest: Ni–Nb 12.8 per nm² at 2.64–2.78 Å", "structure": {"cell_A": [[5.2, 0.0, 0.0], [-2.6, 4.503, 0.0], [0.0, 0.0, 40.32]], "symbols": "Nb N N N Nb Nb Nb N N N Nb Nb N N N Nb Nb Nb N N N Nb Nb N N N Nb Nb Nb N N N Nb Ni Ni Ni Ge Ni Ni Ni Ge Ni Ni Ni Ge Ni Ni Ni Ge Ni Ni Ni Ge Ni Ni Ni Ge", "substrate_atoms": 33, "positions_from_the_learned_potential_A": [[2.6, 1.5, 6.66], [4.28, 1.51, 7.55], [1.76, 2.94, 7.55], [1.77, 0.04, 7.55], [-1.72, 3.05, 8.9], [0.91, 4.46, 8.9], [0.82, 1.48, 8.9], [1.77, 0.01, 10.22], [4.31, 1.52, 10.21], [1.73, 2.96, 10.22], [0.0, 3.0, 11.49], [2.6, 1.5, 11.49], [3.43, 0.0, 12.76], [3.48, 2.97, 12.76], [0.88, 1.53, 12.76], [4.36, 1.46, 14.09], [1.69, 0.0, 14.09], [1.76, 3.04, 14.09], [3.48, 2.97, 15.42], [0.88, 1.53, 15.42], [3.43, 0.0, 15.42], [2.6, 1.5, 16.7], [-0.0, 3.0, 16.7], [4.31, 1.53, 17.96], [1.72, 2.96, 17.96], [1.77, 0.0, 17.96], [-1.73, 3.05, 19.29], [0.9, 4.46, 19.29], [0.81, 1.48, 19.29], [1.77, 0.06, 20.6], [4.25, 1.5, 20.6], [1.77, 2.93, 20.6], [2.6, 1.49, 21.65], [3.72, 2.18, 33.59], [1.14, 2.18, 33.58], [-0.17, 4.45, 33.59], [2.42, 4.44, 33.66], [1.12, 3.69, 31.66], [-1.49, 3.69, 31.67], [-0.18, 1.43, 31.66], [2.43, 1.44, 31.67], [1.12, 0.68, 29.71], [3.73, 0.68, 29.71], [2.42, 2.94, 29.71], [-0.17, 2.94, 29.7], [3.73, 2.18, 27.74], [1.13, 2.19, 27.75], [-0.19, 4.44, 27.74], [2.43, 4.44, 27.75], [1.11, 3.7, 25.8], [-1.47, 3.66, 25.77], [-0.14, 1.44, 25.79], [2.41, 1.44, 25.78], [1.15, 0.67, 23.82], [3.74, 0.71, 23.86], [2.39, 2.95, 23.83], [-0.16, 2.93, 23.76]], "relaxed_positions_A": [[2.6, 1.5, 6.66], [4.28, 1.51, 7.55], [1.76, 2.94, 7.55], [1.77, 0.04, 7.55], [-1.72, 3.05, 8.9], [0.91, 4.46, 8.9], [0.82, 1.48, 8.9], [1.77, 0.01, 10.22], [4.31, 1.52, 10.21], [1.73, 2.96, 10.22], [0.0, 3.0, 11.49], [2.6, 1.5, 11.49], [3.43, 0.0, 12.76], [3.48, 2.97, 12.76], [0.88, 1.53, 12.76], [4.36, 1.46, 14.09], [1.69, 0.0, 14.09], [1.76, 3.04, 14.09], [3.48, 2.97, 15.42], [0.88, 1.53, 15.42], [3.43, 0.0, 15.42], [2.6, 1.5, 16.75], [-0.0, 3.0, 16.67], [4.31, 1.52, 17.92], [1.73, 2.98, 17.92], [1.75, 0.01, 17.92], [-1.72, 3.06, 19.26], [0.91, 4.46, 19.26], [0.81, 1.48, 19.26], [1.78, 0.06, 20.56], [4.25, 1.51, 20.55], [1.76, 2.93, 20.56], [2.6, 1.5, 21.6], [3.73, 2.19, 33.63], [1.16, 2.19, 33.63], [-0.15, 4.46, 33.63], [2.44, 4.45, 33.71], [1.14, 3.7, 31.71], [-1.47, 3.7, 31.72], [-0.16, 1.44, 31.71], [2.45, 1.45, 31.71], [1.14, 0.69, 29.76], [3.74, 0.69, 29.76], [2.44, 2.95, 29.76], [-0.16, 2.95, 29.75], [3.74, 2.19, 27.78], [1.14, 2.21, 27.79], [-0.18, 4.46, 27.78], [2.44, 4.45, 27.79], [1.14, 3.72, 25.82], [-1.47, 3.68, 25.8], [-0.13, 1.44, 25.81], [2.43, 1.45, 25.82], [1.18, 0.69, 23.85], [3.73, 0.75, 23.87], [2.39, 2.93, 23.86], [-0.15, 2.95, 23.81]], "largest_force_eV_per_A": 0.05}, "run_times": ["structure search with the learned potential PET-MAD and D3 (57 atoms): 120 s on 16 vCPUs (AMD EPYC).", "r²SCAN+rVV10 relaxation of a slab in our DFT code, 2 runs (33 to 57 atoms): 181 to 1,142 s each on 16 vCPUs (Intel Xeon).", "r²SCAN+rVV10 single point of a slab in our DFT code, 2 runs (33 to 57 atoms): 94 to 648 s each on 16 vCPUs (AMD EPYC, Intel Xeon).", "r²SCAN+rVV10 relaxation of a slab in our DFT code (24 atoms): 49 s on 16 vCPUs (Intel Xeon).", "r²SCAN+rVV10 single point of a slab in our DFT code (24 atoms): 49 s on 16 vCPUs (Intel Xeon)."]}